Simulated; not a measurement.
{"material": "amorphous Y₀.₉Ga₀.₁O₁.₅ on Si", "family": "amorphous insulators on silicon, germanium and other cubic channels", "design": {"channel": "Si", "host": "Y", "guest": "Ga", "share": 0.1, "nitrogen": 0}, "what": "band alignment of amorphous Y₀.₉Ga₀.₁O₁.₅ and Si(001), as the mean of 10 stacks", "method": "A stack is periodic, with two abrupt interfaces on Si(001), and has no native oxide, interlayer, hydrogen or fixed charge. The insulator has just enough extra anions to take the electrons of the faces' cut bonds. The insulator was melted and quenched between the faces by the learned potential PET-MAD, with every mass set to 25 u, under restraints that keep the channel whole, its back bonds free of anions, the anions apart and the film unpolarised. Then r²SCAN relaxed it for up to about eight steps at one k-point, with the channel's inner planes held, and lined up the two sides by the potentials at their atoms. The insulator's edges are medians over 6 cells of the glass alone, which PET-MAD quenched and r²SCAN relaxed. They are from PBE0 with 1/ε∞ of exact exchange, in one snapshot of PET-MAD's zero-point and 300 K vibrations. The channel's edges are HSE06's at r²SCAN's lattice, with the valence edge raised as spin–orbit coupling raises r²SCAN's. The code is our DFT code, but for the channel's lattice and spin–orbit shift and the glass's ε∞, which are VASP's. The optical permittivity is from r²SCAN in VASP.", "check_against_measurements": {"summary": "This method failed its check, against internal photoemission from one group on 12 channels and photoemission from seven groups on silicon. Between channels, a change in the insulator's conduction edge over the channel's valence edge was 0.68 eV off (root mean square), where 0.5 was allowed and predicting no change gives 0.70. A change of insulator was 0.69 eV off for electrons, against 0.64, and 0.87 for holes, against 0.92. Without silica, both were about twice as far off as predicting no change. Against internal photoemission, the conduction edges of insulators other than silica lay 0.5 eV too low on silicon, on average, and 0.5 eV too high on germanium. Barriers for holes were 0.7 eV too high on average, and Al₂O₃'s and HfO₂'s on silicon 0.9 to 2.3 eV too high. Nine of the alloy channels weren't compared, SiGe among them. The channel's gap, which the barrier for electrons subtracts, is unchecked, as are the density, the permittivity and the bonds.", "properties": {}}, "caveats": ["The potential feels no long-range field, and it sets where the ions near the interface end up, and so the interface's dipole. Melting eight pairs again in r²SCAN moved their mean barriers by up to 0.7 eV, and the standard errors leave that out.", "A stack has a gap if r²SCAN gives it over 0.3 eV at its one k-point. The others are averaged in, and the mean is unsound if they are the majority.", "By our own rule, a cell is partly crystallised if its cations' strongest Bragg peak is over half a perfect crystal's. Glassy ones have 0.15 to 0.4 of it, and some lie between.", "The hybrid's gaps of these glasses can miss those of real films by about 2 eV either way. Silica's is 9.9 eV against a measured 8.9 (Afanas'ev and Stesmans, 2000)."], "against_photoemission": "This very pair wasn't compared. In the check's Y₂O₃ on Si, the insulator's conduction edge over the channel's valence edge is 0.13 eV below the median of 2 series of measurements (whose values span 0.4 eV), and the barrier for holes is 0.14 eV below the median of 2 series of measurements (whose values span 0.8 eV). This design may miss by another amount.", "percent_of_stacks_with_a_gap": 100.0, "channel_gap_ev": 1.117, "values": {"electron_barrier_ev": 1.651, "hole_barrier_ev": 2.909, "insulator_gap_ev": 5.676, "density_g_cm3": 4.953, "optical_permittivity": 3.749}, "standard_errors_of_sampling": {"electron_barrier_ev": 0.118, "hole_barrier_ev": 0.098, "insulator_gap_ev": 0.079, "density_g_cm3": 0.043, "optical_permittivity": 0.029}, "standard_deviation_between_stacks_ev": 0.299, "with_the_glass_edges_from": {"r2scan": {"electron_barrier_ev": 1.101, "hole_barrier_ev": 1.778}, "hse06": {"electron_barrier_ev": 1.368, "hole_barrier_ev": 2.504}, "dielectric_dependent_pbe0_at_rest": {"electron_barrier_ev": 1.764, "hole_barrier_ev": 3.029}}, "partly_crystallised_but_counted_with_the_rest": {"stacks": "0 of 10", "cells_of_the_glass": "1 of 6"}, "definitions": "The barrier for holes is the channel's valence edge less the insulator's, and that for electrons is the insulator's conduction edge less the channel's. By our own rule, the glass's valence edge passes over one filled level for every 20 anions, which in oxides usually puts it 0.2 to 0.7 eV under the highest, and with nitrogen can put it further. Its conduction edge passes over up to as many empty levels that are spread over fewer than ten atoms.", "run_times": ["r²SCAN and HSE06 on the channel's crystal in our DFT code (8 atoms): 26 s on 16 vCPUs (Intel Xeon).", "melt, quench and vibrations of the glass with PET-MAD, 6 runs (100 atoms): 735 to 2,559 s each on 4 vCPUs (AMD EPYC, Intel Xeon).", "r²SCAN relaxation of the glass in our DFT code, 6 runs (100 atoms): 115 to 402 s each on 16 vCPUs (AMD EPYC, Intel Xeon).", "levels of the glass in our DFT code, once with HSE06 and twice with dielectric-dependent PBE0, 6 runs (100 atoms): 218 to 368 s each on 16 vCPUs (AMD EPYC).", "melt and quench of the insulator on the channel with PET-MAD, 10 runs (214 atoms): 876 to 2,015 s each on 16 vCPUs (AMD EPYC).", "r²SCAN relaxation of the stack in our DFT code, 10 runs (214 atoms): 129 to 292 s each on 16 vCPUs (AMD EPYC, Intel Xeon)."]}